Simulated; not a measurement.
{"formula": "SrCa2Ni9", "space_group": "R-3m", "property": "plasma frequency and Fermi velocity", "method": {"name": "r²SCAN", "program": "The DFT code and BoltzTraP2 26.3.1", "known_error": "In our tests on 28 metals, its plasma frequencies missed the measured ones by 13% in the median and were mostly too high, most of all in the magnets Fe and FeSn, at 1.7 and 2.6 times the measured."}, "notes": ["BoltzTraP2 interpolated the bands from 826 irreducible k-points. The sums over the Fermi surface are at 300 K, without spin–orbit coupling. The plasma frequency is Drude's, unscreened. All electrons are taken to have one mean free path λ, which isn't calculated. Correlations that make electrons heavier are left out.", "These are the figures of the magnetic order that is given, and can change much with that order.", "The remaining notes are on the crystal's structure and ground state.", "r²SCAN can give a metal moments that are too large, or that the real one lacks, and can choose the wrong order."], "caution": "The crystal's structure or ground state is in some doubt; see the notes after the results.", "structure": {"cell": {"a": 5.019, "c": 24.02}, "sites": [["Sr", "3a", 0, 0, 0], ["Ca", "6c", 0, 0, 0.141], ["Ni", "3b", 0, 0, 0.5], ["Ni", "6c", 0, 0, 0.3319], ["Ni", "18h", 0.165, 0.835, 0.4145]], "relaxed_in": "r²SCAN", "starting_structure": "a calculated one from the Alexandria database"}, "values": {"plasma_frequency_eV": 2.96, "rms_fermi_velocity_1e5_m_per_s": 2.67, "resistivity_times_mean_free_path_1e-16_ohm_m2": 17.1, "lowest_plasma_frequency_eV": 2.65, "highest_plasma_frequency_eV": 3.1, "resistivity_times_mean_free_path_along_best_axis_1e-16_ohm_m2": 15.9, "resistivity_times_mean_free_path_along_worst_axis_1e-16_ohm_m2": 20.2, "spin_polarisation_of_current_percent": 17}, "ground_state": {"method": "r²SCAN", "program": "dft", "energy_above_hull_meV_per_atom": 26, "magnetic_order": "ferromagnetic", "kind_of_order_is_decided_in_this_method": false}, "notes_on_the_results": {"notes": ["The plasma frequency is 3.10 eV in the ab plane and 2.65 along c, with a root mean square of 2.96.", "The resistivity times λ is 15.9 × 10⁻¹⁶ Ω m² in the ab plane and 20.2 along c, with a harmonic mean of 17.1.", "The mean plasma frequency is 2.26 eV for the majority spin and 1.91 eV for the minority spin, which add in squares. In these sums the two spins have 0.15 and 0.53 states per eV and atom, with root-mean-square velocities of 4.34 and 1.95 × 10⁵ m/s. With one relaxation time, the current's spin polarisation is 17%, in favour of the majority spin.", "The remaining notes are on the crystal's structure and ground state.", "The magnetic order is undecided, since the lowest states are too close to rank with confidence."]}, "run_times": {"this_property": ["r²SCAN single point with band energies, 8 runs (12 atoms, 512 k-points, spin-polarised): from 16 s (bands at 58 k-points) to 82 s (bands at 413 k-points) on 16 vCPUs, summing to 5.2 min.", "BoltzTraP2, band interpolation and Boltzmann transport, 4 runs (12 atoms, 21 bands): from 7 s (58 irreducible k-points) to 13 s (826 irreducible k-points) on 4 vCPUs (AMD EPYC), summing to 38 s.", "Together these used 87 vCPU-minutes."]}}